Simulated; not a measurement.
{"formula": "KNaSi2O5", "space_group": "P2_1/c", "property": "dielectric response", "method": {"name": "r²SCAN perturbation theory, at 0 K", "program": "dft", "known_error": "In our tests against measurements, in r²SCAN, electronic permittivities of main-group and closed-shell compounds were typically 4% too high (65 crystals), and static ones under 20 were 4% off (85, mostly measured at room temperature)."}, "notes": ["The indices and the reflectance, at normal incidence, hold well below the gap and above the vibrations, and the polarisability is by Clausius and Mossotti's relation. A single permittivity is a mean over directions, and the single index and the reflectance follow from the mean electronic permittivity. The principal indices are listed lowest first, and the birefringence is their spread.", "Tensors have x along a and y in the plane of a and b, and a Born tensor is that of the atom at its site's listed position, with a row for each direction of the field. An element's sites are numbered in the structure's order.", "The listed frequencies are harmonic, at Γ and transverse, with each degenerate set given once. Stability away from Γ wasn't calculated.", "The remaining notes are on the crystal's structure and ground state.", "The gap in r²SCAN is typically 20 to 30% too narrow, by our tests."], "structure": {"cell": {"a": 4.842, "b": 13.576, "c": 7.419, "beta": 91.31}, "sites": [["K", "4e", 0.2001, 0.2009, 0.2868], ["Na", "4e", 0.277, 0.5939, 0.9749], ["Si", "4e", 0.1951, 0.0488, 0.7824], ["Si", "4e", 0.2983, 0.6305, 0.5138], ["O", "4e", 0.1297, 0.5694, 0.6683], ["O", "4e", 0.2197, 0.7416, 0.4913], ["O", "4e", 0.2495, 0.0743, 0.5793], ["O", "4e", 0.2518, 0.5695, 0.3213], ["O", "4e", 0.3731, 0.1146, 0.9305]], "relaxed_in": "r²SCAN", "starting_structure": "a measured one from the Crystallography Open Database"}, "values": {"static_permittivity": 6.32, "electronic_permittivity": 2.4, "ionic_permittivity": 3.92, "refractive_index": 1.55, "principal_refractive_indices": [1.545, 1.547, 1.553], "birefringence": 0.008, "reflectance_below_the_gap": 0.046, "electronic_polarisability_Å3_per_formula_unit": 9.24, "static_permittivity_tensor": [[6.77, 0, 0.36], [0, 5.76, 0], [0.36, 0, 6.43]], "electronic_permittivity_tensor": [[2.41, 0, 0.01], [0, 2.39, 0], [0.01, 0, 2.4]], "born_charges_e": [{"site": "K", "mean": 1.2, "tensor": [[1.17, 0, 0], [0, 1.2, 0.1], [0.01, 0.04, 1.22]]}, {"site": "Na", "mean": 1.07, "tensor": [[1.03, 0.01, 0.01], [-0.01, 1.05, -0.03], [0, -0.05, 1.12]]}, {"site": "Si1", "mean": 3.0, "tensor": [[3.13, 0.09, 0.14], [-0.16, 2.85, -0.08], [-0.16, -0.17, 3.03]]}, {"site": "Si2", "mean": 2.99, "tensor": [[3.19, 0.09, -0.09], [-0.15, 3.04, 0.16], [0.2, -0.06, 2.73]]}, {"site": "O1", "mean": -1.71, "tensor": [[-2.28, -0.44, 0.63], [-0.38, -1.28, 0.22], [0.52, 0.28, -1.56]]}, {"site": "O2", "mean": -1.56, "tensor": [[-1.41, 0.09, 0.01], [0.15, -1.94, 0.03], [-0.03, 0.08, -1.31]]}, {"site": "O3", "mean": -1.56, "tensor": [[-1.37, -0.03, 0.05], [-0.01, -1.35, 0.17], [0.1, 0.14, -1.97]]}, {"site": "O4", "mean": -1.7, "tensor": [[-1.14, -0.15, -0.12], [-0.12, -2.19, -0.59], [-0.1, -0.58, -1.78]]}, {"site": "O5", "mean": -1.73, "tensor": [[-2.32, -0.46, -0.64], [-0.33, -1.39, -0.28], [-0.54, -0.29, -1.47]]}], "infrared_active_frequencies_cm-1": [52, 67, 90, 101, 113, 114, 128, 133, 136, 152, 165, 177, 185, 199, 208, 217, 221, 226, 236, 264, 267, 294, 301, 334, 337, 341, 346, 435, 436, 444, 452, 483, 487, 491, 497, 591, 594, 683, 687, 756, 762, 960, 961, 991, 1015, 1039, 1044, 1061, 1061, 1103, 1127], "permittivity_that_each_adds": [0.12, 0.0, 0.29, 0.04, 0.34, 0.47, 0.22, 0.09, 0.21, 0.18, 0.01, 0.0, 0.17, 0.08, 0.02, 0.24, 0.05, 0.05, 0.13, 0.11, 0.01, 0.04, 0.03, 0.01, 0.01, 0.01, 0.0, 0.02, 0.0, 0.04, 0.15, 0.05, 0.06, 0.0, 0.05, 0.02, 0.06, 0.01, 0.03, 0.01, 0.04, 0.0, 0.16, 0.07, 0.03, 0.01, 0.03, 0.06, 0.0, 0.05, 0.0], "other_optical_frequencies_cm-1": [80, 86, 90, 99, 107, 108, 110, 127, 140, 142, 147, 156, 163, 164, 180, 187, 192, 207, 214, 217, 221, 239, 266, 277, 284, 292, 311, 330, 372, 375, 396, 398, 414, 419, 518, 520, 528, 531, 543, 545, 745, 745, 763, 770, 933, 933, 962, 962, 988, 990, 1092, 1098, 1120, 1154], "highest_polar_longitudinal_frequency_cm-1": 1163}, "ground_state": {"method": "r²SCAN", "program": "dft", "energy_above_hull_meV_per_atom": 0, "magnetic_order": "none"}, "notes_on_the_results": {"notes": ["Of the 3.92 that the ions add to the mean permittivity, 0.47 comes from the vibration at 114 cm⁻¹ (kinetic energy 50% K, 30% O and 17% Si) and 0.34 from that at 113 cm⁻¹ (68% K and 20% O). The lowest vibration that adds 0.1 or more is at 52 cm⁻¹ (43% O, 31% Si, 13% Na and 12% K), and adds 0.12. The polar vibrations' mean frequency, weighted by what each adds and taken over inverse squares, is 137 cm⁻¹.", "The lowest optical vibration's kinetic energy is 43% O, 31% Si, 13% Na and 12% K, and the highest one's 59% O and 41% Si.", "The structure's symmetry forbids piezoelectricity."]}, "run_times": {"this_property": ["r²SCAN DFPT Γ-point phonons, permittivity and Born charges with their ground state (36 atoms, 20 k-points, further k-points of its own for the field's response): 6 s on one H100 GPU."]}}